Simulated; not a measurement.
{"formula": "Sm2S3", "space_group": "Pnma", "property": "band gap under pressure", "method": {"name": "r²SCAN, from cells of slightly less and more volume with the shape and atoms relaxed, at 0 K", "program": "our DFT code", "known_error": "In our tests of r²SCAN on nine mostly stiff crystals without moments, the gap's dE/d ln V was on average 1.0 eV from the measured one and its dE/dP 7 meV per GPa, though a soft crystal's error per GPa can be many times that; none of those tests used our PAW files with 4f in the core."}, "notes": ["With 4f held in the core, the band edges are those of the other electrons, and the real crystal may have a 4f level between them.", "The remaining notes are on the crystal's structure and ground state.", "Sm is calculated as trivalent, with its 4f electrons held in the core, so their moment and levels are left out. Its PAW file is pslibrary's, regenerated with an added f projector that was set by agreement with VASP.", "Sm's empty 4f level may really lie below the conduction band, and narrow the gap."], "caution": "The crystal's structure or ground state is in some doubt; see the notes after the results.", "structure": {"cell": {"a": 7.426, "b": 3.986, "c": 15.479}, "sites": [["Sm", "4c", 0.143, 0.25, 0.2043], ["Sm", "4c", 0.2652, 0.25, 0.9565], ["S", "4c", 0.0099, 0.25, 0.3916], ["S", "4c", 0.1482, 0.25, 0.7813], ["S", "4c", 0.3749, 0.25, 0.5675]], "relaxed_in": "r²SCAN", "starting_structure": "a calculated one from the Materials Project"}, "values": {"gap_slope_with_pressure_meV_per_GPa": -30.3, "gap_slope_with_log_volume_eV": 2.51, "least_direct_gap_slope_with_log_volume_eV": 2.53, "hydrostatic_bulk_modulus_GPa": 82.7}, "ground_state": {"method": "r²SCAN", "program": "our DFT code", "energy_above_hull_meV_per_atom": 0, "band_gap_eV": 1.06, "magnetic_order_without_4f_moments": "none"}, "notes_on_the_results": {"notes": ["With 2% less and more volume (steps of 0.02 in ln V), and the shape and atoms relaxed, the pressure changes by +1.73 and −1.58 GPa, which is a bulk modulus of 82.7 GPa. Each 1% of volume changes a by 0.40%, b by 0.26% and c by 0.34%.", "The r²SCAN gap changes by −53 meV when squeezed and by +48 meV when stretched, so dE/d ln V is 2.51 eV and dE/dP is −30.3 meV per GPa.", "The least direct gap changes by −53 meV when squeezed and by +49 meV when stretched, so its dE/d ln V is 2.53 eV and its dE/dP is −30.6 meV per GPa.", "The remaining notes are on the crystal's structure and ground state.", "Learned potentials relaxed some other structures of this formula and put them higher, and DFT didn't calculate them, so one may still be lower.", "At its size, the gap in r²SCAN is typically 20 to 40% too narrow, by our tests, and can be under half the real one."]}, "run_times": {"this_property": ["Our DFT code, r²SCAN relaxation in a fixed cell, 6 runs (20 atoms, 100 k-points): from 14 s (1 step) to 42 s (5 steps) on 16 vCPUs (AMD EPYC), summing to 2.7 min.", "Our DFT code, r²SCAN single point with band energies, 3 runs (20 atoms, 24 k-points): from 9 s (bands at 34 k-points) to 10 s (bands at 35 k-points) on 16 vCPUs (AMD EPYC), summing to 29 s.", "Together these used 51 vCPU-minutes."]}}